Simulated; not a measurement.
{"formula": "Sr2O(SO4)", "space_group": "C2/m", "property": "phonon spectrum", "method": {"name": "harmonic phonons by finite displacements in r²SCAN", "program": "Our DFT code for the forces and phonopy 4.13 for the interpolation, with our own scripts for the force constants and sums", "known_error": "In our tests of r²SCAN, 11 of 136 crystals with a measured structure had an imaginary mode, and in 7 crystals whose lowest mode was at 20i to 73i cm⁻¹, VASP's lay within 9 cm⁻¹ of it."}, "notes": ["The force constants are from frozen waves at 6 distinct wavevectors, on a superlattice that is at least 11 Å across.", "The LO–TO splitting is from Born charges and ε∞ found by perturbation theory in our DFT code with r²SCAN.", "The optical frequencies at Γ are without the shift of the longitudinal modes.", "The zone's boundary is listed only where a wave doubles the cell.", "The dispersion's lines are in the reciprocal axes of the conventional cell, and run from Γ up to the wave that doubles the primitive cell. A point with * is interpolated, which is least sure for the lowest branches, and can make a real mode imaginary. At ζ = 0 the longitudinal modes have their shift for that direction.", "A negative frequency is an imaginary one.", "Wavevectors q are in the reciprocal axes of the conventional cell.", "The remaining notes are on the crystal's structure and ground state.", "The gap in r²SCAN is typically 20 to 30% too narrow, by our tests."], "caution": "Some of these results are doubtful; see the notes after them.", "values": {"has_imaginary_modes": true, "most_imaginary_frequency_cm-1": -41, "most_imaginary_at": "q = (1, 0, 1/2)", "highest_frequency_cm-1": 1213, "optical_frequencies_at_gamma_cm-1": [-3, 42, 50, 62, 68, 75, 88, 104, 109, 112, 121, 125, 136, 141, 146, 157, 170, 175, 183, 183, 239, 324, 372, 380, 401, 431, 437, 446, 463, 470, 561, 597, 601, 601, 606, 610, 623, 971, 974, 1040, 1052, 1107, 1118, 1145, 1155], "highest_longitudinal_frequency_at_gamma_cm-1": 1213, "frequencies_at_zone_boundary_cm-1": {"q = (1, 0, 1/2)": [-41, -28, 52, 58, 75, 76, 77, 82, 88, 100, 105, 107, 117, 118, 120, 140, 141, 149, 155, 166, 176, 188, 190, 234, 321, 374, 379, 434, 434, 435, 443, 460, 488, 558, 595, 600, 602, 608, 620, 625, 972, 975, 1041, 1052, 1130, 1131, 1156, 1172], "q = (0, 0, 1/2)": [-26, -25, 37, 42, 46, 59, 73, 74, 93, 100, 106, 117, 120, 126, 128, 132, 146, 152, 153, 170, 181, 181, 187, 232, 324, 373, 378, 413, 429, 439, 444, 453, 525, 559, 597, 600, 608, 608, 610, 626, 973, 974, 1039, 1053, 1115, 1119, 1144, 1205], "q = (1/2, 1/2, 0)": [-22, 41, 52, 52, 72, 74, 81, 83, 92, 105, 106, 113, 122, 125, 133, 136, 138, 139, 143, 161, 164, 185, 212, 232, 355, 376, 405, 432, 439, 445, 451, 457, 511, 512, 601, 602, 604, 605, 615, 620, 971, 971, 1078, 1084, 1102, 1117, 1148, 1157], "q = (1, 0, 0)": [-2, 7, 50, 50, 57, 61, 64, 73, 87, 88, 96, 114, 117, 123, 129, 134, 140, 141, 149, 163, 173, 189, 210, 239, 321, 373, 378, 432, 435, 438, 455, 456, 481, 564, 595, 602, 603, 605, 621, 623, 971, 974, 1038, 1055, 1110, 1125, 1146, 1204], "q = (1/2, 1/2, 1/2)": [24, 42, 50, 67, 79, 84, 86, 89, 96, 99, 107, 111, 116, 120, 132, 144, 144, 149, 151, 159, 175, 187, 208, 220, 355, 378, 404, 427, 440, 443, 446, 473, 500, 504, 598, 600, 604, 606, 618, 621, 971, 971, 1072, 1073, 1111, 1126, 1147, 1158]}, "dispersion_cm-1": {"(ζ, 0, 0)": {"ζ = 0": [-3, 0, 0, 0, 42, 50, 62, 68, 75, 89, 104, 109, 114, 121, 125, 139, 141, 146, 157, 175, 183, 183, 204, 239, 324, 372, 380, 431, 431, 437, 446, 463, 500, 561, 597, 601, 602, 606, 620, 623, 971, 974, 1040, 1052, 1117, 1118, 1145, 1206], "ζ = 5/12*": [-21, -13, 22, 48, 54, 58, 63, 67, 80, 91, 103, 103, 108, 118, 132, 135, 140, 145, 156, 171, 182, 186, 206, 239, 323, 372, 379, 432, 433, 437, 447, 462, 493, 562, 596, 602, 602, 606, 621, 623, 971, 974, 1039, 1053, 1110, 1127, 1143, 1206], "ζ = 1/2*": [-21, -13, 26, 54, 54, 59, 66, 66, 82, 91, 99, 104, 109, 120, 131, 134, 141, 146, 155, 168, 183, 186, 207, 239, 322, 372, 379, 432, 433, 437, 447, 462, 491, 563, 596, 602, 602, 605, 621, 623, 971, 974, 1039, 1054, 1109, 1128, 1143, 1206], "ζ = 1": [-2, 7, 50, 50, 57, 61, 64, 73, 87, 88, 96, 114, 117, 123, 129, 134, 140, 141, 149, 163, 173, 189, 210, 239, 321, 373, 378, 432, 435, 438, 455, 456, 481, 564, 595, 602, 603, 605, 621, 623, 971, 974, 1038, 1055, 1110, 1125, 1146, 1204]}, "(0, ζ, 0)": {"ζ = 0": [0, 0, 0, 28, 42, 50, 68, 75, 88, 104, 105, 109, 112, 125, 135, 136, 141, 146, 157, 170, 175, 183, 183, 239, 324, 372, 401, 431, 437, 446, 463, 465, 470, 561, 601, 601, 606, 606, 610, 623, 971, 974, 1052, 1105, 1107, 1118, 1145, 1155], "ζ = 1/4*": [-23, 29, 35, 38, 62, 74, 75, 76, 91, 99, 105, 113, 114, 130, 131, 138, 139, 150, 151, 155, 172, 182, 200, 234, 337, 376, 399, 432, 437, 446, 457, 464, 480, 549, 600, 602, 605, 607, 612, 621, 970, 973, 1064, 1102, 1106, 1114, 1148, 1150], "ζ = 1/2*": [-18, 31, 47, 61, 70, 72, 84, 85, 91, 97, 107, 117, 120, 128, 133, 138, 140, 143, 144, 149, 173, 181, 212, 233, 354, 376, 403, 435, 438, 446, 450, 456, 509, 515, 599, 601, 604, 608, 615, 620, 971, 971, 1077, 1088, 1109, 1110, 1141, 1162], "ζ = 1": [-2, 7, 50, 50, 57, 61, 64, 73, 87, 88, 96, 114, 117, 123, 129, 134, 140, 141, 149, 163, 173, 189, 210, 239, 321, 373, 378, 432, 435, 438, 455, 456, 481, 564, 595, 602, 603, 605, 621, 623, 971, 974, 1038, 1055, 1110, 1125, 1146, 1204]}, "(0, 0, ζ)": {"ζ = 0": [-3, 0, 0, 0, 42, 50, 62, 68, 75, 98, 104, 109, 121, 125, 126, 137, 146, 157, 170, 173, 175, 183, 183, 239, 324, 372, 380, 402, 431, 437, 446, 466, 525, 561, 597, 601, 606, 610, 612, 623, 973, 974, 1040, 1052, 1115, 1118, 1145, 1204], "ζ = 1/4*": [-31, -14, 27, 32, 47, 51, 62, 68, 90, 101, 109, 117, 118, 124, 127, 134, 146, 148, 166, 170, 180, 182, 185, 236, 324, 373, 379, 407, 430, 438, 445, 460, 525, 560, 597, 601, 606, 609, 612, 625, 973, 974, 1040, 1053, 1115, 1118, 1145, 1204], "ζ = 7/24*": [-32, -15, 30, 31, 50, 54, 61, 70, 92, 101, 109, 116, 121, 123, 127, 134, 146, 146, 164, 170, 181, 182, 186, 235, 324, 373, 379, 408, 430, 438, 445, 458, 525, 560, 597, 601, 607, 609, 612, 625, 973, 974, 1040, 1053, 1115, 1119, 1144, 1204], "ζ = 1/2": [-26, -25, 37, 42, 46, 59, 73, 74, 93, 100, 106, 117, 120, 126, 128, 132, 146, 152, 153, 170, 181, 181, 187, 232, 324, 373, 378, 413, 429, 439, 444, 453, 525, 559, 597, 600, 608, 608, 610, 626, 973, 974, 1039, 1053, 1115, 1119, 1144, 1205]}}, "density_of_states": {"bin_width_cm-1": 100, "percent_of_modes": [19, 26, 4, 5, 14, 5, 10, 0, 0, 4, 4, 8, 0], "percent_imaginary": 1.4}, "mean_frequency_cm-1": null, "zero_point_energy_meV_per_atom": null, "vibrational_entropy_J_per_K_mol_atoms": null, "isochoric_heat_capacity_J_per_K_mol_atoms": null}, "structure": {"cell": {"a": 13.262, "b": 5.665, "c": 7.158, "beta": 113.62}, "sites": [["Sr", "4i", 0.0098, 0, 0.2553], ["Sr", "4i", 0.3497, 0, 0.8869], ["S", "4i", 0.3257, 0, 0.3553], ["O", "4g", 0, 0.2486, 0], ["O", "4i", 0.2126, 0, 0.3468], ["O", "4i", 0.4055, 0, 0.5693], ["O", "8j", 0.1593, 0.2858, 0.7534]], "relaxed_in": "r²SCAN", "starting_structure": "a calculated one from the Open Quantum Materials Database"}, "ground_state": {"method": "r²SCAN", "program": "our DFT code", "energy_above_hull_meV_per_atom": 78, "magnetic_order": "none"}, "notes_on_the_results": {"notes": ["There are imaginary modes at 5 of the 6 wavevectors that were calculated. The lowest calculated mode is 41i cm⁻¹ at q = (1, 0, 1/2). It has 88% of its kinetic energy on O and 12% on Sr. O moves furthest. So the crystal would distort at 0 K, unless zero-point motion prevents it. Heat can make such a structure stable, which harmonic phonons can't show.", "The sums over the modes don't count as values, since they need every mode to be real. With every imaginary mode, which is 1.4% of all, taken as a real one of the same size, the sums over the zone give a mean frequency of 404 cm⁻¹, a zero-point energy of 75.1 meV per atom, and at 298 K an entropy of 25.1 and a heat capacity of 18.0 J/(K·mol of atoms). The lowest gap in the spectrum runs from 239 to 321 cm⁻¹."]}, "run_times": {"this_property": ["Our DFT code, r²SCAN single point, 31 runs (16 atoms, 48 k-points): 13 to 19 s each on 4 vCPUs (AMD EPYC), summing to 8.9 min.", "Our DFT code, r²SCAN single point, 94 runs (32 atoms, 24 k-points): 7 to 17 s each on 16 vCPUs (AMD EPYC), summing to 19 min.", "Our DFT code, r²SCAN DFPT permittivity and Born charges with their ground state (16 atoms, 48 k-points, further k-points of its own for the field's response): 16 s on 16 vCPUs (AMD EPYC).", "phonopy, phonon spectrum and thermal properties from given force constants (16 atoms): 8 s on 4 vCPUs (AMD EPYC).", "phonopy, phonon density of states from given force constants (16 atoms): 4 s on 4 vCPUs (AMD EPYC).", "phonopy, phonon dispersion from given force constants (16 atoms): 1 s on 4 vCPUs (AMD EPYC).", "Together these used 5.8 vCPU-hours."]}}